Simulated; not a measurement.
{"formula": "Hf3RuAl3Si2", "space_group": "P-62m", "property": "Mössbauer parameters", "of": {"nucleus": "99Ru"}, "method": {"name": "r²SCAN", "program": "dft", "known_error": "In our tests its isomer shifts missed 11 measured ones by 0.06 mm/s on average, of a range of 1.9."}, "notes": ["The parameters are for atoms at rest. Velocities are for the γ ray of 89.4 keV. The coupling is eQVzz, for the excited level's tabulated quadrupole moment Q of +231 mb (Stone, IAEA, INDC(NDS)-0833, 2021).", "The hyperfine field rests on the calculated magnetic order, leaves out its orbital and dipolar parts, which can be as large, and isn't given as a value. In our tests on two oxides, with parallel spins, it was 0.9 and 2.9 times the measured one.", "The isomer shift is against Ru metal, from the density at the nucleus by a straight line that is fitted to the measured shifts of 11 sites. Four of those are complex ions, which we calculated in salts of our own choice. We haven't compared this nucleus's calculated couplings with measured ones.", "Spin–orbit coupling is left out, which can move the gradients at and beside Hf. In our tests it moved some heavy elements' by next to nothing, and Bi's in Bi₂Se₃ by over half.", "The gradients are those of the magnetic state, whose order, uneven filling of the orbitals or slight distortion can give a site a gradient or an asymmetry that the structure's symmetry forbids."], "caution": "The crystal's structure or ground state is in some doubt; see the notes after the results.", "values": {"sites": {"Ru": {"isomer_shift_mm_per_s": -0.15, "quadrupole_coupling_mm_per_s": 0.09, "Vzz_1e21_V_per_m2": 1.11, "asymmetry": 0, "Vzz_axis": "along c", "contact_hyperfine_field_T": null}}}, "structure": {"cell": {"a": 6.536, "c": 4.002}, "sites": [["Hf", "3f", 0.4237, 0, 0], ["Ru", "1a", 0, 0, 0], ["Al", "3g", 0.761, 0, 0.5], ["Si", "2d", "1/3", "2/3", 0.5]], "relaxed_in": "r²SCAN", "starting_structure": "a calculated one from the Alexandria database"}, "ground_state": {"method": "r²SCAN", "program": "dft", "energy_above_hull_meV_per_atom": 76, "magnetic_order": "ferromagnetic", "kind_of_order_is_decided_in_this_method": false}, "notes_on_the_results": {"notes": ["At Ru the calculation gives a contact hyperfine field of −2.0 T, counted as positive along the crystal's net spin moment.", "By Löwdin's projections, Ru's d orbitals hold 7.64 electrons, and dxy + dx²−y² − (dxz + dyz)/2 − dz² is −0.03, with z along the axis of Vzz. These counts move charge from anions to cations, so they compare only between sites with like neighbours, and to about 0.03 electron. A positive imbalance makes Vzz more positive, but uneven p orbitals, which aren't counted, often outweigh it.", "The remaining notes are on the crystal's structure and ground state.", "The magnetic order is undecided, since the lowest states are too close to rank with confidence. DFT often gives a metal weak moments that the real one lacks, so this one's may not be real.", "The moments vanish in a run with spin–orbit coupling, so the magnetic order that is given may exist only without it."]}, "run_times": {"this_property": ["r²SCAN single point with electric field gradients, 2 runs (9 atoms, spin-polarised): 40 s (1,600 k-points) and 87 s (3,380 k-points) on 16 vCPUs (AMD EPYC).", "r²SCAN single point (9 atoms, 768 k-points, spin-polarised): 95 s on 4 vCPUs (AMD EPYC).", "Together these used 40 vCPU-minutes."]}}